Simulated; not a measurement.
{"formula": "SrAu3Ge", "space_group": "I4mm", "property": "plasma frequency and Fermi velocity", "method": {"name": "r²SCAN", "program": "The DFT code and BoltzTraP2 26.3.1", "known_error": "In our tests on 28 metals, its plasma frequencies missed the measured ones by 13% in the median and were mostly too high, most of all in the magnets Fe and FeSn, at 1.7 and 2.6 times the measured."}, "notes": ["BoltzTraP2 interpolated the bands from 1221 irreducible k-points. The sums over the Fermi surface are at 300 K, without spin–orbit coupling. The plasma frequency is Drude's, unscreened. All electrons are taken to have one mean free path λ, which isn't calculated. Correlations that make electrons heavier are left out."], "caution": "The crystal's structure or ground state is in some doubt; see the notes after the results.", "structure": {"cell": {"a": 4.696, "c": 10.099}, "sites": [["Sr", "2a", 0, 0, 0], ["Au", "2a", 0, 0, 0.3989], ["Au", "4b", 0, 0.5, 0.2427], ["Ge", "2a", 0, 0, 0.6444]], "relaxed_in": "r²SCAN", "starting_structure": "a guess, made by putting other elements into another crystal's structure, and relaxing or resizing it with learned potentials"}, "values": {"plasma_frequency_eV": 4.5, "rms_fermi_velocity_1e5_m_per_s": 6.74, "resistivity_times_mean_free_path_1e-16_ohm_m2": 17.3, "lowest_plasma_frequency_eV": 4.49, "highest_plasma_frequency_eV": 4.53, "resistivity_times_mean_free_path_along_best_axis_1e-16_ohm_m2": 17.3, "resistivity_times_mean_free_path_along_worst_axis_1e-16_ohm_m2": 17.3}, "ground_state": {"method": "r²SCAN", "program": "dft", "energy_above_hull_meV_per_atom": 19, "magnetic_order": "none"}, "notes_on_the_results": {"notes": ["The plasma frequency is 4.49 eV in the ab plane and 4.53 along c, with a root mean square of 4.50. On their own k-mesh, these sums have 0.38 states per eV and atom at the Fermi level.", "The remaining notes are on the crystal's structure and ground state.", "The crystal lies 19 meV per atom above another structure of this formula, a measured one (COD 4117645) in space group P4/nmm."]}, "run_times": {"this_property": ["r²SCAN single point with band energies, 5 runs (5 atoms, 400 k-points): from 16 s (bands at 84 k-points) to 39 s (bands at 320 k-points) on 4 vCPUs, summing to 2.5 min.", "r²SCAN single point with band energies, 2 runs (5 atoms, 400 k-points): 11 s (bands at 452 k-points) and 17 s (bands at 1,221 k-points) on 16 vCPUs (AMD EPYC).", "BoltzTraP2, band interpolation and Boltzmann transport, 4 runs (5 atoms, 4 bands): from 7 s (84 irreducible k-points) to 14 s (1,221 irreducible k-points) on 4 vCPUs (AMD EPYC), summing to 36 s.", "Together these used 20 vCPU-minutes."]}}